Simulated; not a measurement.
{"formula": "GeAs", "space_group": "C2/m", "property": "Seebeck coefficient against doping and temperature", "of": {"carriers": "electrons"}, "method": {"name": "Boltzmann equation at a constant relaxation time, on HSE06's bands with spin–orbit coupling, as our own script fitted them to its levels and r²SCAN's", "program": "The DFT code and BoltzTraP2 26.3.1", "known_error": "In our tests on 16 doped crystals with gaps under 1 eV in r²SCAN, it missed 66 measured coefficients by 20 μV/K in the median, and nine in ten by under 70. Our checks add no k-points between the lines that a note describes, so a value can occasionally be off by several times what they show, above all where many bands cross near an edge, as in a supercell."}, "notes": ["Each mass is that of one parabolic band with as many electrons and the same conductivity or Seebeck coefficient. Those are of the electrons alone, and count the undoped crystal's own among them.", "The values without an axis are for grains of all orientations side by side. In so low a symmetry the axes are the conductivity's principal ones, which are found anew at each doping and temperature.", "While one sign of carrier conducts, the coefficient depends on how the relaxation time changes with energy, and not on its length. The second set of values has scattering in proportion to the density of states, which in doped crystals missed measurements by more, nearly always falling short, and sometimes had the wrong sign.", "Doping only moves the Fermi level in the static crystal's bands, which is crude at 10²¹ per cm³. Phonon drag and polarons are left out, and whether the crystal can be so doped or so heated isn't calculated."], "caution": "Some of these results are doubtful; see the notes after them.", "values": {"net_doping_per_cm3": [1e+18, 1e+19, 1e+20, 1e+21], "seebeck_coefficient_microvolt_per_K": {"300 K": [-328, -213, -141, -50], "600 K": [-573, -384, -223, -94], "900 K": [-612, -472, -286, -131]}, "seebeck_coefficient_with_scattering_by_density_of_states_microvolt_per_K": {"300 K": [-203, -43, 11, -2], "600 K": [-365, -176, -40, -27], "900 K": [-441, -274, -107, -46]}, "seebeck_coefficient_by_axis_microvolt_per_K": {"best conducting": {"300 K": [-320, -197, -131, -61], "600 K": [-566, -378, -226, -107], "900 K": [-629, -478, -296, -143]}, "second": {"300 K": [-316, -199, -145, -33], "600 K": [-563, -377, -220, -71], "900 K": [-633, -460, -273, -108]}, "third": {"300 K": [-382, -279, -150, -55], "600 K": [-599, -405, -225, -104], "900 K": [-559, -476, -290, -140]}}, "conductivity_over_relaxation_time_1e18_per_ohm_m_s": {"300 K": [0.16, 1.3, 9.5, 67], "600 K": [0.098, 0.95, 8.4, 64], "900 K": [0.085, 0.78, 7.4, 61]}, "conductivity_over_relaxation_time_by_axis_1e18_per_ohm_m_s": {"best conducting": {"300 K": [0.22, 1.7, 11, 83], "600 K": [0.12, 1.1, 9.7, 81], "900 K": [0.1, 0.93, 8.8, 78]}, "second": {"300 K": [0.2, 1.5, 11, 70], "600 K": [0.11, 1.0, 9.2, 64], "900 K": [0.085, 0.8, 7.7, 57]}, "third": {"300 K": [0.077, 0.72, 7.1, 47], "600 K": [0.07, 0.69, 6.3, 48], "900 K": [0.067, 0.59, 5.6, 47]}}, "undoped_seebeck_coefficient_microvolt_per_K": {"600 K": -176, "900 K": -111}, "undoped_seebeck_coefficient_with_scattering_by_density_of_states_microvolt_per_K": {"600 K": -570, "900 K": -197}, "undoped_seebeck_coefficient_by_axis_microvolt_per_K": {"best conducting": {"600 K": 256, "900 K": 218}, "second": {"600 K": -340, "900 K": -199}, "third": {"600 K": -862, "900 K": -677}}, "undoped_conductivity_over_relaxation_time_1e18_per_ohm_m_s": {"600 K": 0.00072, "900 K": 0.031}, "undoped_conductivity_over_relaxation_time_by_axis_1e18_per_ohm_m_s": {"best conducting": {"600 K": 0.00097, "900 K": 0.041}, "second": {"600 K": 0.00075, "900 K": 0.034}, "third": {"600 K": 0.00043, "900 K": 0.019}}, "undoped_carriers_of_each_sign_per_cm3": {"600 K": 4300000000000000.0, "900 K": 2.2e+17}, "fermi_level_above_the_conduction_band_bottom_eV": {"300 K": [-0.01, 0.06, 0.15, 0.33], "600 K": [-0.15, -0.03, 0.11, 0.31], "900 K": [-0.32, -0.15, 0.04, 0.29]}, "conductivity_mass_in_electron_masses": {"300 K": [0.17, 0.21, 0.3, 0.42], "600 K": [0.29, 0.3, 0.34, 0.44], "900 K": [0.36, 0.36, 0.38, 0.47]}, "seebeck_mass_in_electron_masses": {"300 K": [0.28, 0.5, 1.2, 1.7], "600 K": [0.93, 0.99, 1.3, 1.7], "900 K": [1.3, 1.3, 1.4, 1.7]}, "highest_power_factor_over_relaxation_time_1e10_W_per_m_K2_s": {"300 K": 20, "600 K": 57, "900 K": 100}, "doping_at_that_power_factor_per_cm3": {"300 K": 1e+20, "600 K": 1e+21, "900 K": 1e+21}, "seebeck_coefficient_at_that_power_factor_microvolt_per_K": {"300 K": -121, "600 K": -94, "900 K": -131}, "with_a_coefficient_of_at_least_100_microvolt_per_K": {"highest_power_factor_over_relaxation_time_1e10_W_per_m_K2_s": {"600 K": 57}, "doping_at_that_power_factor_per_cm3": {"600 K": 9e+20}, "seebeck_coefficient_at_that_power_factor_microvolt_per_K": {"600 K": -100}}, "gap_of_these_bands_eV": 0.93}, "structure": {"cell": {"a": 15.964, "b": 3.783, "c": 9.617, "beta": 102.86}, "sites": [["Ge", "4i", 0.0678, 0, 0.0901], ["Ge", "4i", 0.2576, 0, 0.7117], ["Ge", "4i", 0.3713, 0, 0.578], ["As", "4i", 0.034, 0, 0.3301], ["As", "4i", 0.3426, 0, 0.3171], ["As", "4i", 0.3433, 0, 0.9561]], "relaxed_in": "r²SCAN+rVV10", "starting_structure": "a calculated one from the Materials Project"}, "ground_state": {"method": "r²SCAN+rVV10", "program": "dft", "energy_above_hull_meV_per_atom": 0, "magnetic_order": "none"}, "notes_on_the_results": {"notes": ["The bands are r²SCAN's, corrected by a fit to HSE06's own levels at 36 k-points. Near the edges the fit misses a point that is left out of it by about 5 meV, on average.", "The bands have a gap of 0.93 eV, against a gap of 0.67 eV in r²SCAN with spin–orbit coupling. HSE06 was made self-consistent on a thin k-mesh, which can widen a narrow gap by about 0.05 eV.", "Within 0.3 eV of their bottom, the conduction bands have minima at the zone-boundary point k = (1, 0, −0.5) (one valley), at a point near k = (1, 0.48, −0.5) (2 valleys, 0.11 eV higher), at a point near k = (0.18, 0.39, −0.52) (2 valleys, 0.13 eV higher), at a point near k = (0.54, 0, 0.21) (2 valleys, 0.21 eV higher) and further off at other points. Here k is in the reciprocal axes of the conventional cell. Valleys with a barrier of under 15 meV between them count as one. Where two bands cross, the interpolation can make the crossing look like a valley.", "The sums count the calculated bands' states within 1.2 eV of the band edges, with BoltzTraP2's limit on the Fermi function's argument (fd._FD_XMAX) set to 60. For the second set, our script finds the mean squared velocity at each energy in bins of 0.005 meV, on up to eight randomly shifted k-meshes.", "BoltzTraP2 interpolated the bands from 1,438 k-points that symmetry leaves distinct, and misses further points near the edges by about 2 meV. The crystal's lattice planes lie up to 9.4 Å apart, so each k-point near a band edge was put on a line of 12 across the zone, at right angles to those planes. As a check, the sums were repeated with lines of half as many, and with a Fourier series that is smoother from one line to the next, each time with other random shifts. That changes the given tables of Seebeck coefficients and conductivities by 5% or less, with a coefficient's size taken as at least 86 μV/K and at most 500.", "The undoped crystal's own electrons and holes change the coefficient by 10 μV/K or more up to 10¹⁸ per cm³ at 900 K, and the second set's often at heavier doping and lower temperature too. Those values hang on the gap, and on giving electrons and holes the same relaxation time.", "The undoped values hang on the gap, and the coefficient above all on the assumption that electrons and holes have the same relaxation time. At 600 K they hold only for a perfect crystal, since a real one's defects can outnumber so few carriers. At 300 K so few carriers cross the gap that they aren't given.", "The highest power factor is sought among the dopings of 10¹⁷ to 10²¹ per cm³ that give the coefficient the carriers' own sign, and leave the Fermi level within 0.5 eV of the gap. At 600 and 900 K it is still rising at one of those limits. At 600 K its coefficient is under 100 μV/K in size, so the carriers' own conduction of heat would leave a poor thermoelectric.", "The remaining notes are on the crystal's structure and ground state.", "At its size, the gap in r²SCAN+rVV10 is typically 20 to 40% too narrow, by our tests, and can be under half the real one."]}, "run_times": {"this_property": ["r²SCAN single point, 2 runs (12 atoms): 10 s (36 k-points) and 20 s (144 k-points) on 4 vCPUs (AMD EPYC).", "r²SCAN single point with band energies (12 atoms, 96 k-points, bands at 158 k-points): 15 s on 16 vCPUs (AMD EPYC).", "r²SCAN single point with band energies, 2 runs (12 atoms, 96 k-points): 21 s (bands at 26 k-points) and 22 s (bands at 17 k-points) on 4 vCPUs (AMD EPYC).", "r²SCAN+SOC single point with band energies, 22 runs (12 atoms, 81 k-points): from 16 s (bands at 6 k-points) to 3.3 min (bands at 68 k-points) on 16 vCPUs, summing to 28 min.", "Gaussian-process model of a hybrid's correction to the bands, 3 runs: 1 to 2 s each on 4 vCPUs (AMD EPYC), summing to 5 s.", "HSE06+SOC single point with band energies, 3 runs (12 atoms, 15 k-points, light settings): from 92 s (bands at 9 k-points) to 2.0 min (bands at 12 k-points) on 32 vCPUs (AMD EPYC), summing to 5.1 min.", "BoltzTraP2, band interpolation and Boltzmann transport, 3 runs (12 atoms, 8 bands): from 37 s to 91 s (both of those: 1,438 irreducible k-points) on 4 vCPUs (AMD EPYC), summing to 3.4 min.", "BoltzTraP2, band interpolation and search for valleys (12 atoms, 8 bands, 584 irreducible k-points): 31 s on 4 vCPUs (AMD EPYC).", "Together these used 11 vCPU-hours."]}}